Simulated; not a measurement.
{"formula": "Ga2Te2Se", "space_group": "Cc", "property": "refractive index and optical absorption", "method": {"name": "r²SCAN+rVV10 by independent particles, moved to HSE06's gap, without excitons, local fields, phonons or spin–orbit coupling", "program": "dft", "known_error": "In our tests on 54 crystals with direct gaps over 1.2 eV, it missed the refractive index measured below the gap by 3% on average, while Abbe numbers were about a quarter too high, and absorption near the edge was often only half the measured."}, "notes": ["If p, d or f levels of Te form a band edge, spin–orbit coupling mixes them, which can shrink the spread between polarisations.", "The onsets share the error of HSE06's gap. In our tests on 150 semiconductors to which it gave 1 to 4 eV, HSE06 missed the measured gap by 0.3 eV on average, and was up to about 1 eV too narrow in ionic ones.", "The remaining notes are on the crystal's structure and ground state.", "Without spin–orbit coupling, a narrow gap in r²SCAN+rVV10 of a compound of Sb, Te, Hg or Tl can be too wide as well as too narrow."], "caution": "Some of these results are doubtful; see the notes after them.", "values": {"refractive_index_at_long_wavelengths": 3.05, "electronic_permittivity": 9.28, "refractive_index_at_589_nm": 3.45, "refractive_index_at_589_nm_by_polarisation": {"at 30° from c": 3.27, "along b": 3.37, "at 59° from a": 3.71}, "birefringence_at_long_wavelengths": 0.175, "birefringence_at_589_nm": 0.441, "abbe_number": null, "onset_of_direct_absorption_at_1_per_μm_eV": 1.27, "onset_above_band_gap_eV": 0.15, "onset_of_direct_absorption_at_10_per_μm_eV": 2.05, "direct_absorption_at_589_nm_per_μm": 11, "efficiency_of_an_ideal_solar_cell_0.5_μm_thick_by_direct_absorption_percent": 28.5}, "structure": {"cell": {"a": 12.319, "b": 7.003, "c": 7.669, "beta": 119.77}, "sites": [["Ga", "4a", 0, 0.078, 0], ["Ga", "4a", 0.1539, 0.4163, 0.4777], ["Te", "4a", 0.2122, 0.0864, 0.6356], ["Te", "4a", 0.3609, 0.3778, 0.1048], ["Se", "4a", 0.0268, 0.4186, 0.1053]], "relaxed_in": "r²SCAN+rVV10", "starting_structure": "a calculated one from the Open Quantum Materials Database"}, "ground_state": {"method": "r²SCAN+rVV10", "program": "dft", "energy_above_hull_meV_per_atom": 35, "magnetic_order": "none"}, "notes_on_the_results": {"notes": ["Every transition is moved up by 0.38 eV, which makes the least direct gap 1.12 eV, as in HSE06. That is also its band gap.", "The transition across r²SCAN+rVV10's least direct gap, at Γ, is allowed: its Kane energy 2|p|²/m is 2.08 eV, as a mean over polarisations.", "Some polarisation reaches 1 per μm at 1.14 eV, and at 1.58 eV all of them do, a spread of 0.44 eV. The first polarisation lies at 5° from c and the last at 18° from a, 83° apart.", "Up to 8 eV, the mean ε₂, smoothed by 0.1 eV, has a peak of 13 at 4.2 eV.", "Light of 589 nm lies above the direct gap, so the index there is the real part of a complex one, which we haven't tested and which can change fast with the wavelength. The mean index rises by 0.0219 from 656 to 486 nm, for an Abbe number of 111.7, which doesn't count, since the crystal absorbs at or near those wavelengths.", "Sunlight (AM1.5G) offers 43.7 mA/cm² above the band gap of 1.12 eV, of which a film 500 nm thick on a mirror, with no reflection at its front, absorbs 37.5. With only the radiative loss of a perfect absorber with that gap, a film's efficiency would be 28.5%.", "Spin–orbit coupling, which is left out, narrows the least direct gap by 0.10 eV, and may move the onsets by as much.", "The remaining notes are on the crystal's structure and ground state.", "Another structure of this formula, one from OQMD in space group Cc too but with its atoms arranged differently, lies 20 meV per atom below the crystal."]}, "run_times": {"this_property": ["HSE06 single point with band energies (10 atoms, 60 k-points, bands at 4 k-points): 31 s on 16 vCPUs (AMD EPYC).", "r²SCAN+rVV10 single point with independent-particle optics (10 atoms, 120 k-points, 60-point k-mesh for the optics, 126 bands, k·p interpolation between the k-points): 91 s on 4 vCPUs (AMD EPYC).", "r²SCAN+rVV10 single point with independent-particle optics (10 atoms, 120 k-points, 1 k-point for the optics, 17 empty bands): 64 s on 4 vCPUs (AMD EPYC).", "Together these used 19 vCPU-minutes."]}}